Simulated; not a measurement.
{"formula": "Ba3Rh4Cu2", "space_group": "C2/m", "property": "relaxed structure and formation energy", "method": {"name": "r²SCAN", "program": "dft", "known_error": "On alloys and other crystals with few anions or none in our tests, it missed measured formation enthalpies by 0.05 eV per atom and volumes by 1.5% on average. Its competing phases and elements may have used any of our builds. Put on one zero, their energies agreed within 0.13 meV per atom in nine of ten, but about one magnetic run in fifty ended in another state."}, "notes": ["A learned potential took the relaxation's first steps, and DFT finished it. No distortion of lower symmetry was looked for, except any that an order of spins or orbitals brings, so the crystal may be unstable against one.", "The hull is built from a list of measured and predicted phases of these elements, in the same method. Most of those were relaxed by a learned potential and then loosely by DFT, which in a few left the potential's cell as it was.", "In our tests the cohesive energies of 22 transition metals missed by 0.4 eV per atom on average, and a compound carries its elements' errors in proportion.", "The states at the Fermi level are averaged over about 0.1 eV.", "A label such as Ba1 counts that element's sites, in the structure's order.", "The formation energy is relative to bcc Ba, fcc Rh and fcc Cu.", "Our list of phases has no other structure of this formula, so none was compared.", "The calculation leaves out spin–orbit coupling, which is strong on Rh, and can change or remove the moments, and with them the order and any gap."], "caution": "Some of these results are doubtful; see the notes after them.", "structure": {"cell": {"a": 11.217, "b": 4.479, "c": 8.643, "beta": 105.61}, "sites": [["Ba", "2a", 0, 0, 0], ["Ba", "4i", 0.3766, 0, 0.6249], ["Rh", "4i", 0.0842, 0, 0.6319], ["Rh", "4i", 0.237, 0, 0.9189], ["Cu", "4i", 0.3292, 0, 0.2258]], "relaxed_in": "r²SCAN", "before_relaxation": {"source": "a calculated one from the Alexandria database", "space_group": "C2/m", "cell": {"a": 11.418, "b": 4.496, "c": 8.714, "beta": 104.46}, "sites": [["Ba", "2a", 0, 0, 0], ["Ba", "4i", 0.3744, 0, 0.6224], ["Rh", "4i", 0.0814, 0, 0.6357], ["Rh", "4i", 0.2411, 0, 0.9181], ["Cu", "4i", 0.3333, 0, 0.2239]]}}, "values": {"formation_energy_eV_per_atom": -0.161, "energy_above_hull_meV_per_atom": 8, "cohesive_energy_eV_per_atom": 4.12, "band_gap_eV": 0.0, "states_at_fermi_level_per_eV_per_atom": 0.54, "unenhanced_sommerfeld_coefficient_mJ_per_K2_per_mol_of_atoms": 1.28, "density_g_per_cm3": 7.55, "volume_Å3_per_atom": 23.23, "magnetic_order": "antiferromagnetic", "kind_of_order_is_decided_in_this_method": false, "net_moment_μB_per_formula_unit": 0.0, "dimensions_of_bonding": 3, "is_polar": false, "nearest_neighbours_Å": {"Rh–Rh": 2.54, "Rh–Cu": 2.57, "Ba–Rh": 2.93, "Ba–Cu": 3.2}, "neighbours": {"Ba1": "8 Rh (2 at 2.93, 2 at 3.55 and 4 at 3.62 Å, the nearest two 180° apart), 6 Cu (2 at 3.68 and 4 at 3.81 Å) and 4 Ba at 3.88 Å", "Ba2": "4 Cu (1 at 3.20, 1 at 3.35 and 2 at 3.69 Å), 6 Rh at 3.22 to 3.32 Å and 5 Ba (2 at 3.80, 2 at 3.88 and 1 at 3.94 Å)", "Rh1": "2 Rh at 2.54 and 2.61 Å, 2 Cu at 2.61 Å and 6 Ba at 3.22 to 3.55 Å", "Rh2": "3 Cu (1 at 2.57 and 2 at 2.58 Å), 3 Rh (1 at 2.61 and 2 at 2.62 Å) and 4 Ba (1 at 2.93, 1 at 3.32 and 2 at 3.62 Å)", "Cu": "5 Rh (1 at 2.57, 2 at 2.58 and 2 at 2.61 Å) and 5 Ba at 3.20 to 3.69 Å"}, "lowest_mixture_of_other_formulas": [{"formula": "BaRh2Cu", "space_group": "R3m", "share_of_atoms": 0.622, "formation_energy_eV_per_atom": -0.147, "structure_is_from": "Alexandria"}, {"formula": "Ba2RhCu", "space_group": "P6_3/mmc", "share_of_atoms": 0.267, "formation_energy_eV_per_atom": -0.206, "structure_is_from": "OQMD"}, {"formula": "Ba2Rh3", "space_group": "Cmce", "share_of_atoms": 0.111, "formation_energy_eV_per_atom": -0.202, "structure_is_from": "OQMD"}], "energy_above_that_mixture_meV_per_atom": 8}, "notes_on_the_results": {"notes": ["The relaxed crystal is itself among the listed phases, one from Alexandria.", "The magnetic order is undecided, since the lowest states are too close to rank with confidence. DFT often gives a metal weak moments that the real one lacks, so this one's may not be real."]}, "run_times": {"relaxation_and_ground_state": ["The learned potential PET-MAD, first guess at the structure, which DFT may not use (9 atoms): 13 s on 4 vCPUs (AMD EPYC).", "r²SCAN single point, 2 runs (9 atoms): 10 s (50 k-points, spin-polarised) and 18 s (240 k-points, light settings) on 4 vCPUs (AMD EPYC).", "r²SCAN single point, 18 runs (spin-polarised): from 8 s (9 atoms, 240 k-points, light settings) to 49 s (18 atoms, 120 k-points, light settings) on 16 vCPUs, summing to 8.1 min.", "r²SCAN relaxation (9 atoms, 200 k-points, spin-polarised, 6 steps): 26 s on 16 vCPUs (AMD EPYC).", "r²SCAN single point, 13 runs (spin-polarised, light settings): from 31 s (9 atoms, 240 k-points) to 3.9 min (18 atoms, 120 k-points) on 16 vCPUs (AMD EPYC), summing to 26 min.", "r²SCAN single point with band energies (18 atoms, 240 k-points, bands at 138 k-points, spin-polarised): 85 s on 16 vCPUs (AMD EPYC).", "Together these used 9.6 vCPU-hours."]}}